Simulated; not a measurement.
{"formula": "Cs3Ag2PdCl9", "space_group": "P-3m1", "property": "optical response and colour of a metal", "method": {"name": "r²SCAN+rVV10", "program": "dft", "known_error": "In our tests on 21 metals, its reflectance near 633 nm missed the measured one by 4 percentage points in the median, but by 19 to 28 in copper, TiN and AuAl₂, and in an earlier test by 38 in VN."}, "notes": ["The spectrum is that of independent particles, without local fields or spin–orbit coupling. The free electrons' damping isn't calculated, but taken as 0.1 eV. The transitions between bands are smeared by 0.1 eV, and their lifetimes, which would smooth peaks and dips, are left out.", "A reflectance is a flat surface's at normal incidence, and the colour is that of its mirror reflection in daylight. They and ε are means over polarisations. The film is free-standing and has that mean ε, and the sunlight is AM1.5G. The sphere is far smaller than the wavelength, and a value for a range is a mean over photon energy. The dip is the lowest clear local minimum from 390 to 750 nm, and its place is only rough.", "The remaining notes are on the crystal's structure and ground state.", "r²SCAN+rVV10 puts Cu's and Ag's filled d levels too high, so such a compound's gap is typically 1 to 2 eV too narrow, and can close."], "caution": "Some of these results are doubtful; see the notes after them.", "values": {"unscreened_plasma_energy_of_free_electrons_eV": null, "polarisation_of_plasmon_and_onset": "none, as they are those of the mean ε", "lowest_plasmon_eV": null, "interband_onset_eV": null, "reflectance_percent": {"450 nm": 10, "550 nm": 27, "633 nm": 36, "650 nm": 37}, "permittivity_at_633_nm": {"ε1": -1.1, "ε2": 3.2}, "dip_in_reflectance": {"wavelength_nm": 400, "reflectance_percent": 1}, "interband_ε2": {"0.5 eV": 20, "0.75 eV": 25, "1 eV": 16, "1.25 eV": 6.8, "1.5 eV": 5.2, "2 eV": 3.0, "3 eV": 0.54, "5 eV": 0.67}, "plasmonic_quality_−ε1/ε2_at_633_nm": 0.34, "colour_CIELAB": {"L*": 59, "a*": 1, "b*": 36, "C*": 36}, "sunlight_absorbed_by_an_opaque_piece_percent": 63, "daylight_through_a_10_nm_film_percent": 79, "width_of_hyperbolic_range_eV": 0.0, "absorption_of_a_small_sphere_in_water_um2_per_um3": {"400 to 700 nm": 27, "700 to 1350 nm": 21}, "mean_interband_ε2_from_800_to_2500_nm": 15}, "structure": {"cell": {"a": 7.19, "c": 8.762}, "sites": [["Cs", "1a", 0, 0, 0], ["Cs", "2d", "1/3", "2/3", 0.3253], ["Ag", "2d", "1/3", "2/3", 0.8276], ["Pd", "1b", 0, 0, 0.5], ["Cl", "3e", 0.5, 0, 0], ["Cl", "6i", 0.1592, 0.8408, 0.6574]], "relaxed_in": "r²SCAN+rVV10", "starting_structure": "a calculated one from the Alexandria database"}, "ground_state": {"method": "r²SCAN+rVV10", "program": "dft", "energy_above_hull_meV_per_atom": 4, "magnetic_order": "none"}, "notes_on_the_results": {"notes": ["In this method it is a semimetal, whose few free carriers depend on how the Fermi level is smeared. Their plasma energy comes out about 1.3 eV, which is too rough to count as a value, and the plasmon gets none either.", "Up to 8 eV, the mean ε₂ of the transitions between bands has local peaks of 25 at 0.8 eV and 1.5 at 5.6 eV. It is already over 1 at 0.3 eV, the lowest energy that is looked at, so no onset is given. But it falls under 1 higher up. Counting only energies below 5 eV, it stays there longest from 2.80 eV, and that stretch ends at 5.26 eV.", "At 633 nm, by axis, ε is −0.77 + 3.5i across c and −1.7 + 2.5i along c. Depending on the polarisation, it reflects 32% across c and 43% along c, a contrast of 11 points.", "Between 0.5 and 5 eV, a small sphere of it in water absorbs with its most prominent peak at 1.92 eV, where its cross-section for each volume is 43 μm² per μm³ and ε is −2.1 + 2.6i for the polarisation that absorbs most. The sphere's plasmon needs ε₁ near −3.5 and a small ε₂.", "From 2.37 eV to 2.68 eV, ε₁ is negative for one polarisation and positive for another. But to count as hyperbolic it has to be larger in size than ε₂ in both, and no such range is 0.05 eV wide. Within that stretch it comes nearest at 2.49 eV, where ε is 0.49 + 1.3i across c and −0.47 + 1.3i along c."]}, "run_times": {"this_property": ["r²SCAN+rVV10 single point with independent-particle optics (15 atoms, 144 k-points, 187 bands, k·p interpolation between the k-points): 42 s on 16 vCPUs (Intel Xeon)."]}}